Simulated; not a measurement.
{"formula": "CsInPo2", "space_group": "I4/mcm", "property": "electric field gradients and quadrupole couplings", "method": {"name": "r²SCAN+rVV10", "program": "dft", "known_error": "In our tests on 74 crystals, 83 quadrupole couplings of various elements lay typically 10% from the measured ones, and within 25% four times in five, though small ones can be far off."}, "notes": ["The gradients are for atoms at rest. Vzz is the tensor's principal value of largest size. A coupling is the size of eQVzz/h, for the isotope's tabulated quadrupole moment Q (Stone, IAEA, INDC(NDS)-0833, 2021).", "Spin–orbit coupling is left out, which can move the gradients at and beside In and Po. In our tests it moved some heavy elements' by next to nothing, and Bi's in Bi₂Se₃ by over half.", "We haven't compared a gradient at Po with measurement, so the known error doesn't cover it.", "The remaining notes are on the crystal's structure and ground state.", "Nearly all the compounds of Po from which the hull is built are copies of like elements' compounds, so a missing competing phase is likelier than usual.", "Without spin–orbit coupling, the gap in r²SCAN+rVV10 of a compound of Pb, Bi or Po can be far wider than the real one, as it is in PbTe and Bi₂Te₃.", "With spin–orbit coupling a gap in r²SCAN+rVV10 is usually too narrow, so it needn't be nearer the real one than the gap without."], "values": {"sites": {"Cs": {"Vzz_1e21_V_per_m2": 7.81, "asymmetry": 0.0, "isotope": "133Cs", "quadrupole_coupling_size_MHz": 0.648, "highest_NQR_line_MHz": 0.139}, "In": {"Vzz_1e21_V_per_m2": -2.22, "asymmetry": 0.0, "Vzz_axis": "along c", "isotope": "115In", "quadrupole_coupling_size_MHz": 41.5, "highest_NQR_line_MHz": 6.91}, "Po": {"Vzz_1e21_V_per_m2": -88.8, "asymmetry": 0.35}}}, "structure": {"cell": {"a": 9.282, "c": 7.63}, "sites": [["Cs", "4a", 0, 0, 0.25], ["In", "4b", 0, 0.5, 0.25], ["Po", "8h", 0.1688, 0.6688, 0]], "relaxed_in": "r²SCAN+rVV10", "starting_structure": "a guess, made by putting other elements into another crystal's structure, with its cell estimated from like compounds, by learned potentials and a fit to DFT's volumes"}, "ground_state": {"method": "r²SCAN+rVV10", "program": "dft", "energy_above_hull_meV_per_atom": 0, "magnetic_order": "none"}, "notes_on_the_results": {"notes": ["By Löwdin's projections, In's p orbital along the axis of Vzz holds 0.56 electrons, and the two across it 0.58 each on average. These counts move charge from anions to cations, so they compare only between sites with like neighbours, and to about 0.03 electron. In our tests an imbalance of under 0.2 electron followed the gradient poorly."]}, "run_times": {"this_property": ["r²SCAN+rVV10 single point with electric field gradients (8 atoms, 5×5×5 k-mesh): 16 s on 4 vCPUs (AMD EPYC).", "r²SCAN+rVV10 single point (8 atoms, 5×5×5 k-mesh): 18 s on 4 vCPUs (AMD EPYC).", "Together these used 2.3 vCPU-minutes."]}}